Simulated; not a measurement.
{"material": "MoIr₃ on ZnO(000-1)", "family": "contacts to zinc oxide and gallium oxide", "design": {"semiconductor": "ZnO", "face": "(000-1)", "contact": "MoIr3"}, "name": "MoIr₃ on ZnO(000-1)", "semiconductor": "ZnO", "semiconductor_face": "(000-1)", "contact": "MoIr3", "contact_structure": "relaxed from COD 1523680", "contact_space_group": "P6_3/mmc", "spin": "none, so any magnetic order is left out", "terminating_element": null, "segregated_element": null, "method": "Periodic cells of alternating semiconductor and contact, each with two interfaces and its own orientation of the contact, which takes the strain. The learned potential PET-MAD chose each cell's endings and arrangement. Our DFT code then relaxed all but the semiconductor's middle in r²SCAN (PAW, 480 eV). A barrier joins r²SCAN's Fermi level to the bulk's HSE06 band edges through the electrostatic potential in that middle, with spin–orbit coupling in the valence edge. It is the named face's, and the interface energy is the mean of that face's and the opposite one's. The interface energy is against the bulk semiconductor and the strained contact, whose strain energy is the learned potential's, at the chemical potentials given, which are in the middle of any range that is left free, and against the pure element for any added atoms. That with no reservoir has each cell at the potentials that favour it least, of those that the two crystals allow. A relaxation has settled once its forces are under 0.12 eV/Å and the next step promises under 0.03 eV, or once they are under 0.35 eV/Å and two steps have gained under 0.03 eV.", "check_against_measurements": {"summary": "This method failed its comparison with measurements on such contacts. Against published electron barriers of 28 contacts on ZnO and β-Ga₂O₃, it was 0.57 eV off (root mean square), and 0.28 eV too low on average. The difference between two contacts was 0.75 eV off, which is worse than the 0.25 eV of predicting none, as it makes barriers vary with the metal far more than measured ones do. Compounds and interface energies are unchecked. That comparison came before the search was made to favour stoichiometric faces, and a rerun of most of its cases was still worse than predicting none. The calculated gaps of ZnO and β-Ga₂O₃ are only 2.50 and 4.19 eV, against a measured 3.35 (as quoted in Allen's thesis, University of Canterbury, 2008) and 4.88 (as quoted by Mock et al., Physical Review B 96, 245205, 2017), so hole barriers are probably too low. So these values are this method's, and aren't known to be a real contact's.", "properties": {}}, "notes": ["with one cell, the barrier is that of the arrangement found, and another search could give a different one", "on this polar face the barrier is rough, as the potential's slope in the semiconductor's middle is followed in a straight line to the face", "every interface is clean and at 0 K; the search lets the outer 3 to 4 Å of each crystal mix, which for a reactive metal can take up most or all of the contact, as that may be only 11 Å thick", "the search is short and can miss the lowest arrangement, and the barriers have no image lowering or band bending", "the k-mesh is shifted to leave out the zone's centre, so states at a band's very edge aren't sampled; a negative barrier means that the Fermi level lies in the band, and its size is rough", "VASP supplied the band edges' small steps from the k-mesh to the true extrema, and the spin–orbit shift", "in choosing the cells, any more or less O than a stoichiometric face has was priced at whichever end of the semiconductor's range of chemical potentials favours it least", "the search could add or remove outer atoms, so the element that meets the contact needn't be the one that usually ends this face"], "caution": "Some of these results are doubtful; see the notes after them.", "electron_barrier_eV": -0.48, "hole_barrier_eV": 2.98, "hse06_band_gap_eV": 2.5, "interface_energy_J_per_m2": 2.32, "interface_energy_with_no_reservoir_J_per_m2": 2.32, "values_are": "means over the cells", "cells_without_a_result": 0, "barrier_standard_error_eV": 0.27, "barrier_standard_error_is": "from the 0.27 eV by which such a contact's cells usually scatter", "chemical_potentials_against_the_elements_eV": {"Zn": -1.64, "O": -1.64, "Mo": -0.72, "Ir": -0.24}, "cells": [{"contact_face": "(0001)", "contact_strains_percent": [2.0, 2.0], "area_angstrom2": 27.3, "formula": "Ir21Mo7O27Zn27", "electron_barrier_eV": -0.48, "hole_barrier_eV": 2.98, "interface_energy_J_per_m2": 2.32, "rough_electron_barrier_at_the_opposite_face_eV": 0.91, "k_mesh": [6, 6, 1], "largest_force_eV_per_angstrom": 0.116, "relaxation_settled": true, "thickest_mixed_layer_angstrom": 0.0, "contact_atoms": 28, "contact_atoms_over_3.6_angstrom_from_the_semiconductors": 20, "structure_from_the_learned_potential": {"lattice_angstrom": [[4.858, 2.805, 0.0], [-4.858, 2.805, 0.0], [3.222, -0.952, 39.211]], "species": ["Ir", "Ir", "Ir", "Mo", "Ir", "Ir", "Ir", "Mo", "O", "Zn", "Zn", "Zn", "O", "O", "Zn", "Zn", "O", "O", "O", "Zn", "Zn", "Zn", "Zn", "O", "O", "O", "Zn", "Zn", "Zn", "O", "O", "O", "Zn", "Zn", "Zn", "O", "O", "O", "Zn", "Zn", "Zn", "O", "O", "O", "Zn", "Zn", "Zn", "O", "O", "O", "Zn", "Zn", "Zn", "O", "O", "O", "Zn", "Zn", "Zn", "O", "O", "O", "Mo", "Ir", "Ir", "Ir", "Ir", "Ir", "Ir", "Mo", "Mo", "Ir", "Ir", "Ir", "Ir", "Mo", "Ir", "Ir", "Mo", "Ir", "Ir", "Ir"], "cartesian_positions_angstrom": [[-1.604, 3.747, -15.468], [0.834, 2.392, -15.466], [-4.071, 2.371, -15.466], [-1.611, 0.967, -15.464], [2.508, 2.38, -13.371], [-2.445, 2.305, -13.372], [-0.038, 1.022, -13.368], [0.002, 3.769, -13.229], [0.006, 3.757, -11.026], [-0.02, 0.139, -10.976], [1.74, 2.771, -10.973], [-1.709, 2.736, -10.972], [1.623, 0.946, -10.145], [-1.618, 0.948, -10.081], [1.62, 0.941, -8.203], [-1.619, 0.942, -8.157], [-1.632, 2.815, -7.524], [1.625, 2.8, -7.524], [0.009, 0.016, -7.524], [0.0, 3.746, -7.863], [-1.635, 2.802, -5.509], [0.002, 0.02, -5.509], [1.633, 2.797, -5.509], [1.62, 0.939, -4.918], [-1.619, 0.939, -4.924], [0.0, 3.744, -4.947], [1.619, 0.935, -2.929], [-1.619, 0.935, -2.929], [0.0, 3.74, -2.929], [-1.619, 2.805, -2.296], [0.0, 0.0, -2.296], [1.619, 2.805, -2.296], [-1.619, 2.805, -0.316], [0.0, 0.0, -0.316], [1.619, 2.805, -0.316], [1.619, 0.935, 0.316], [-1.619, 0.935, 0.316], [0.0, 3.74, 0.316], [1.619, 0.935, 2.296], [-1.619, 0.935, 2.296], [0.0, 3.74, 2.296], [-1.619, 2.805, 2.929], [0.0, 0.0, 2.929], [1.619, 2.805, 2.929], [-1.62, 2.802, 4.883], [-0.0, -0.005, 4.905], [1.617, 2.801, 4.907], [1.628, 0.926, 5.543], [-1.62, 0.942, 5.538], [-0.011, 3.732, 5.546], [-1.617, 0.973, 7.497], [-3.199, 3.709, 7.504], [-0.044, 3.714, 7.508], [1.621, 2.802, 8.067], [-0.002, -0.001, 8.082], [-1.622, 2.791, 8.316], [1.602, 2.798, 9.996], [-4.836, 2.804, 10.016], [-1.619, 2.8, 10.313], [0.112, 3.805, 10.719], [1.513, 1.01, 10.749], [3.232, 3.537, 10.804], [3.236, 2.996, 12.813], [0.662, 4.163, 12.837], [0.895, 1.348, 12.843], [-1.695, 2.811, 12.972], [1.614, 2.839, 14.957], [-0.764, 1.411, 14.968], [-0.828, 4.26, 15.019], [-3.287, 2.786, 14.991], [3.225, 2.825, 17.196], [0.809, 1.417, 17.189], [0.803, 4.209, 17.195], [-1.633, 2.813, 17.181], [-0.817, 1.42, 19.364], [-3.246, 2.815, 19.37], [-0.818, 4.224, 19.367], [1.608, 2.815, 19.371], [3.231, 2.821, 21.545], [0.792, 1.414, 21.55], [0.804, 4.214, 21.549], [-1.626, 2.826, 21.549]]}, "structure_relaxed_in_r2scan": {"lattice_angstrom": [[4.858, 2.805, 0.0], [-4.858, 2.805, 0.0], [3.254, -0.946, 39.073]], "species": ["Ir", "Ir", "Ir", "Mo", "Ir", "Ir", "Ir", "Mo", "O", "Zn", "Zn", "Zn", "O", "O", "Zn", "Zn", "O", "O", "O", "Zn", "Zn", "Zn", "Zn", "O", "O", "O", "Zn", "Zn", "Zn", "O", "O", "O", "Zn", "Zn", "Zn", "O", "O", "O", "Zn", "Zn", "Zn", "O", "O", "O", "Zn", "Zn", "Zn", "O", "O", "O", "Zn", "Zn", "Zn", "O", "O", "O", "Zn", "Zn", "Zn", "O", "O", "O", "Mo", "Ir", "Ir", "Ir", "Ir", "Ir", "Ir", "Mo", "Mo", "Ir", "Ir", "Ir", "Ir", "Mo", "Ir", "Ir", "Mo", "Ir", "Ir", "Ir"], "cartesian_positions_angstrom": [[-1.628, 3.751, -15.435], [0.807, 2.359, -15.431], [-4.067, 2.361, -15.43], [-1.631, 0.957, -15.36], [2.443, 2.376, -13.306], [-2.42, 2.34, -13.303], [-0.034, 0.958, -13.3], [-0.036, 3.757, -13.264], [0.02, 3.751, -10.233], [0.007, 0.049, -10.851], [1.68, 2.815, -10.847], [-1.619, 2.778, -10.848], [1.646, 0.946, -10.138], [-1.597, 0.945, -10.084], [1.633, 0.942, -8.172], [-1.606, 0.942, -8.133], [-1.597, 2.825, -7.528], [1.615, 2.813, -7.53], [0.02, -0.008, -7.53], [0.012, 3.747, -8.207], [-1.611, 2.812, -5.551], [0.009, -0.001, -5.552], [1.62, 2.808, -5.552], [1.625, 0.938, -4.906], [-1.613, 0.938, -4.911], [0.006, 3.743, -4.901], [1.619, 0.935, -2.929], [-1.619, 0.935, -2.929], [0.0, 3.74, -2.929], [-1.619, 2.805, -2.296], [0.0, 0.0, -2.296], [1.619, 2.805, -2.296], [-1.619, 2.805, -0.316], [0.0, 0.0, -0.316], [1.619, 2.805, -0.316], [1.619, 0.935, 0.316], [-1.619, 0.935, 0.316], [0.0, 3.74, 0.316], [1.619, 0.935, 2.296], [-1.619, 0.935, 2.296], [0.0, 3.74, 2.296], [-1.619, 2.805, 2.929], [0.0, 0.0, 2.929], [1.619, 2.805, 2.929], [-1.626, 2.806, 4.88], [-0.006, -0.002, 4.907], [1.61, 2.804, 4.908], [1.623, 0.928, 5.549], [-1.627, 0.947, 5.54], [-0.019, 3.733, 5.552], [-1.635, 0.987, 7.502], [-3.211, 3.716, 7.515], [-0.061, 3.716, 7.519], [1.608, 2.808, 8.07], [-0.02, 0.005, 8.073], [-1.637, 2.798, 8.337], [1.575, 2.812, 10.007], [-4.873, 2.814, 10.01], [-1.658, 2.832, 10.357], [0.099, 3.827, 10.738], [1.457, 1.025, 10.749], [3.208, 3.529, 10.831], [3.234, 2.982, 12.823], [0.702, 4.15, 12.849], [0.908, 1.351, 12.855], [-1.656, 2.836, 12.99], [1.644, 2.83, 14.941], [-0.763, 1.402, 14.975], [-0.807, 4.25, 15.015], [-3.267, 2.781, 14.963], [3.241, 2.826, 17.162], [0.83, 1.42, 17.155], [0.825, 4.199, 17.156], [-1.61, 2.811, 17.147], [-0.792, 1.418, 19.315], [-3.227, 2.815, 19.331], [-0.789, 4.214, 19.312], [1.619, 2.815, 19.324], [3.247, 2.814, 21.498], [0.81, 1.415, 21.486], [0.816, 4.207, 21.485], [-1.606, 2.818, 21.484]]}}], "notes_on_the_results": {"notes": ["at electron barriers under 0.37 eV the Fermi level is inside r²SCAN's own conduction band, whose electrons may hold the barrier up"]}, "run_times": ["structure search with the learned potential PET-MAD (82 atoms): 456 s on 16 vCPUs (AMD EPYC).", "r²SCAN relaxation in our DFT code (82 atoms): 154 s on 16 vCPUs (AMD EPYC).", "r²SCAN single point in our DFT code (82 atoms): 202 s on 16 vCPUs (AMD EPYC)."]}